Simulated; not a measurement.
{"formula": "Ca2Au2In", "space_group": "Immm", "property": "orbital make-up of the electronic states", "method": {"name": "r²SCAN, with Löwdin's projections of the states", "program": "our DFT code", "known_error": "In our tests on 61 crystals, our DFT code and VASP agreed within 0.05 eV on a centre and 1 point on a share nine times in ten, but another choice of orbitals often changes a share by 10 to 60% of itself, and typically moves a centre by 0.1 eV, or by 0.3 for an early metal's d and 0.7 for a metal's p."}, "notes": ["Our DFT code projects the states on free atoms' orbitals, made orthogonal by Löwdin's method, and our own script averages over energy, so counts and shares are approximate.", "A shell's centre is the mean energy of the middle 80% of its filled states, over all its element's atoms, and its marks are the means around their 10% and 90% points. Its count includes its share of the bonds, so a formally empty shell has one too.", "Energies are from the Fermi level, and states are counted down to −12 eV, or −17 for In 5s and In 5p. A shell may have gaps between its marks, so its centre is a mean and needn't be a level. Weight in a distant band can pull a mark far out, and the centre too.", "Densities of states are of both spins, and are converged to about 5%, except beside narrow peaks and in dips. Those at the Fermi level are averaged over about 0.1 eV, so beside a steep edge they take in its tail.", "The rest of the states lies in shells that aren't named, such as most elements' outer s, or in no orbital, as between the atoms. Most metals' empty p shells aren't projected on, so their neighbours' counts and shares take in part of that weight.", "The empty d shell of Ca is projected on for the shares, and not for the counts.", "The d shell of Ca is wide enough to take in part of the neighbours' states, so its weight at the Fermi level can be too high.", "These states are calculated without spin–orbit coupling, which would split Au 5d and In 5p."], "structure": {"cell": {"a": 4.428, "b": 6.338, "c": 8.778}, "sites": [["Ca", "4i", 0, 0, 0.2963], ["Au", "4g", 0, 0.2818, 0], ["In", "2b", 0, 0.5, 0.5]], "relaxed_in": "r²SCAN", "starting_structure": "a calculated one from the Alexandria database"}, "values": {"filled_shells": {"Au 5d": {"electrons_per_atom": 9.8, "centre_eV": -4.83, "lower_mark_eV": -5.6, "upper_mark_eV": -3.9}, "In 5s": {"electrons_per_atom": 1.6, "centre_eV": -5.52, "lower_mark_eV": -7.7, "upper_mark_eV": -1.7}, "In 5p": {"electrons_per_atom": 3.1, "centre_eV": -2.15, "lower_mark_eV": -5.5, "upper_mark_eV": -0.2}}, "states_at_the_fermi_level_per_eV_per_atom": 0.48, "mean_states_per_eV_per_atom_in_ranges_from_the_fermi_level": {"−1.5 to 0 eV": 0.41, "−0.3 to 0 eV": 0.48, "0 to 0.3 eV": 0.43, "0 to 1.5 eV": 0.55}, "shares_at_the_fermi_level_percent": {"In 5p": 44, "Ca 3d": 30, "Au 5d": 7, "In 5s": 2, "the rest": 18}, "states_at_the_fermi_level_per_eV_per_atom_of_its_element": {"Ca 3d": 0.36, "Au 5d": 0.08, "In 5s": 0.038, "In 5p": 1.05}}, "ground_state": {"method": "r²SCAN", "program": "our DFT code", "energy_above_hull_meV_per_atom": 39, "magnetic_order": "none"}, "notes_on_the_results": {"notes": ["Within 1.5 eV of the Fermi level the density of states, per eV and atom and averaged over about 0.1 eV, is highest (0.74) at +1.20 eV. Within 1.5 eV of the Fermi level it is lowest (0.33) at −1.45 eV.", "The remaining notes are on the crystal's structure and ground state.", "Another structure of this formula, one from Alexandria in space group P4/mbm, lies 7 meV per atom below the crystal."]}, "run_times": {"this_property": ["Our DFT code, r²SCAN single point with density of states, 2 runs (5 atoms, 10×10×10 k-mesh, 18×18×18 k-mesh for the density of states): 22 s each on 16 vCPUs (AMD EPYC).", "Of these, the runs added for the analysis of the shells (methods run: r²SCAN) used 5.9 vCPU-minutes.", "Of these, the runs added for the analysis of the Fermi level (methods run: r²SCAN) used 5.9 vCPU-minutes.", "A calculation may also rest on runs that weren't added for it."]}}